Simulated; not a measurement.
{"formula": "PdAu", "space_group": "Pmma", "property": "orbital make-up of the electronic states", "method": {"name": "r²SCAN, with Löwdin's projections of the states", "program": "our DFT code", "known_error": "In our tests on 61 crystals, our DFT code and VASP agreed within 0.05 eV on a centre and 1 point on a share nine times in ten, but another choice of orbitals often changes a share by 10 to 60% of itself, and typically moves a centre by 0.1 eV, or by 0.3 for an early metal's d and 0.7 for a metal's p."}, "notes": ["Our DFT code projects the states on free atoms' orbitals, made orthogonal by Löwdin's method, and our own script averages over energy, so counts and shares are approximate.", "A shell's centre is the mean energy of the middle 80% of its filled states, over all its element's atoms, and its marks are the means around their 10% and 90% points. Its count includes its share of the bonds, so a formally empty shell has one too.", "Energies are from the Fermi level, and states are counted down to −12 eV. A shell may have gaps between its marks, so its centre is a mean and needn't be a level. Weight in a distant band can pull a mark far out, and the centre too.", "Densities of states are of both spins, and are converged to about 5%, except beside narrow peaks and in dips. Those at the Fermi level are averaged over about 0.1 eV, so beside a steep edge they take in its tail.", "The rest of the states lies in shells that aren't named, such as most elements' outer s, or in no orbital, as between the atoms. Most metals' empty p shells aren't projected on, so their neighbours' counts and shares take in part of that weight.", "These states are calculated without spin–orbit coupling, which would split Au 5d."], "caution": "The crystal's structure or ground state is in some doubt; see the notes after the results.", "structure": {"cell": {"a": 4.71, "b": 2.846, "c": 4.844}, "sites": [["Pd", "2e", 0.25, 0, 0.1764], ["Au", "2f", 0.25, 0.5, 0.6795]], "relaxed_in": "r²SCAN", "starting_structure": "a calculated one from the Alexandria database"}, "values": {"filled_shells": {"Pd 4d": {"electrons_per_atom": 9.4, "centre_eV": -1.96, "lower_mark_eV": -4.7, "upper_mark_eV": -0.4}, "Au 5d": {"electrons_per_atom": 9.7, "centre_eV": -3.87, "lower_mark_eV": -5.5, "upper_mark_eV": -1.2}}, "states_at_the_fermi_level_per_eV_per_atom": 0.56, "mean_states_per_eV_per_atom_in_ranges_from_the_fermi_level": {"−1.5 to 0 eV": 1.83, "−0.3 to 0 eV": 1.09, "0 to 0.3 eV": 0.34, "0 to 1.5 eV": 0.28}, "shares_at_the_fermi_level_percent": {"Pd 4d": 73, "Au 5d": 12, "the rest": 14}, "states_at_the_fermi_level_per_eV_per_atom_of_its_element": {"Pd 4d": 0.82, "Au 5d": 0.14}}, "ground_state": {"method": "r²SCAN", "program": "our DFT code", "energy_above_hull_meV_per_atom": 28, "magnetic_order": "none"}, "notes_on_the_results": {"notes": ["Within 1.5 eV of the Fermi level the density of states, per eV and atom and averaged over about 0.1 eV, is highest (2.36) at −1.00 eV. Within 1.5 eV of the Fermi level it is lowest (0.25) at +1.45 eV.", "The remaining notes are on the crystal's structure and ground state.", "The crystal lies 28 meV per atom above another structure of this formula, one from our own calculations in space group I4_1/amd."]}, "run_times": {"this_property": ["Our DFT code, r²SCAN single point with density of states (4 atoms, 768 k-points, 4,508-point k-mesh for the density of states): 41 s on 4 vCPUs (AMD EPYC)."]}}